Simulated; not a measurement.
{"formula": "Mg6Se5S", "space_group": "C2/m", "property": "point defect", "of": {"defect": "interstitial Se"}, "method": {"name": "HSE06 supercell at one k-point, with the atoms held where r²SCAN left them after a search in PBEsol, and corrected for its size", "program": "VASP 6.6.1, with our DFT code for the band gap and the permittivities, and pydefect 0.10.1 for the correction", "known_error": "This sort of defect wasn't checked systematically, but donors' levels deeper than 0.1 eV were 0.3 eV from measured ones on average, and anion vacancies' 0.5 eV."}, "notes": ["Charges from 0 to −2 were calculated, in a supercell of 48 atoms whose images lie 10.2 Å apart. There, at one mean-value k-point, away from Γ, VASP relaxed twelve defect structures with PBEsol, and then, with r²SCAN, the best at each charge that the defect held. A relaxation stops, often at its first step in the second functional, once it is predicted to gain under 4 meV more in the first or 8 meV in the second, and that gain is counted. One that runs out of steps may have up to 50 meV left. The size correction (after Kumagai and Oba) uses a static permittivity of 17.1 to 17.2 by axis.", "VASP then ran HSE06 on one of the defect's structures and on the perfect cell, with the atoms held. Those are the states that were stable in r²SCAN or might become so, and the hybrid hasn't tested any other charge. The valence-band top is the perfect cell's highest level, moved by r²SCAN's step from its k-point to the true top, and the gap of 2.8 eV is HSE06's by our DFT code.", "Only its likeliest places were calculated, so a lower one may have been missed. Only the nearest neighbours are listed, so longer bonds may be left out.", "The remaining notes are on the crystal's structure and ground state.", "The gap in r²SCAN is typically 20 to 30% too narrow, by our tests."], "caution": "Some of these results are doubtful; see the notes after them.", "values": {"host_band_gap_eV": 2.78, "stable_charges": [0], "further_charges_may_be_stable": true, "transition_levels": []}, "structure": {"cell": {"a": 6.65, "b": 11.519, "c": 6.648, "beta": 109.47}, "sites": [["Mg", "4i", 0.2573, 0, 0.7463], ["Mg", "8j", 0.2447, 0.3375, 0.7469], ["Se", "2a", 0, 0, 0], ["Se", "4g", 0, 0.3331, 0], ["Se", "4h", 0, 0.1669, 0.5], ["S", "2d", 0, 0.5, 0.5]], "relaxed_in": "r²SCAN", "starting_structure": "a calculated one from the Alexandria database"}, "ground_state": {"method": "r²SCAN", "program": "our DFT code", "energy_above_hull_meV_per_atom": 16, "magnetic_order": "none"}, "notes_on_the_results": {"notes": ["The defect is neutral at every Fermi level, with no level found in the gap. No positive state was found to be stable in the gap. No negative state was found to be stable in the gap.", "Counting from the valence-band top, the study from r²SCAN's energies, in the same gap, has no level in the gap.", "At a charge of 0, it has 1 S at 2.14 Å and 3 Mg at 2.53 Å, and one S atom has moved 1.1 Å away from it.", "No run was made at a positive charge, since the search stops where PBEsol shows no level of the defect's own for more holes, so such a state isn't ruled out.", "HSE06 often makes so wide a gap too narrow, by a few tenths of an eV or, in the widest, by over 2 eV, so levels may lie further from one edge or both than is given, and one just inside the true gap may be missed."]}, "run_times": {"this_property": ["Our DFT code, r²SCAN single point (12 atoms, 36 k-points): 6 s on 4 vCPUs (AMD EPYC).", "Our DFT code, HSE06 single point with band energies (12 atoms, 36 k-points, bands at 2 k-points): 66 s on 16 vCPUs (AMD EPYC).", "Our DFT code, r²SCAN single point with band energies (12 atoms, 100 k-points, bands at 4 k-points): 13 s on 4 vCPUs (AMD EPYC).", "Our DFT code, r²SCAN DFPT Γ-point phonons, permittivity and Born charges with their ground state (12 atoms, 4×4×4 k-mesh, further k-points of its own for the field's response): 51 s on 16 vCPUs (AMD EPYC).", "pydefect, finite-size charge corrections, 6 runs: 2 to 3 s each on 4 vCPUs (AMD EPYC), summing to 13 s.", "Its runs, timed or not, include those on the perfect crystal, and the semilocal search for the defect's structures."]}}